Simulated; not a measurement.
{"formula": "Ta2MnAl3", "space_group": "R-3m", "property": "plasma frequency and Fermi velocity", "method": {"name": "r²SCAN", "program": "The DFT code and BoltzTraP2 26.3.1", "known_error": "In our tests on 28 metals, its plasma frequencies missed the measured ones by 13% in the median and were mostly too high, most of all in the magnets Fe and FeSn, at 1.7 and 2.6 times the measured."}, "notes": ["BoltzTraP2 interpolated the bands from 1175 irreducible k-points. The sums over the Fermi surface are at 300 K, without spin–orbit coupling, averaged over magnetic domains. The plasma frequency is Drude's, unscreened. All electrons are taken to have one mean free path λ, which isn't calculated. Correlations that make electrons heavier are left out.", "These are the figures of the magnetic order that is given, and can change much with that order.", "The remaining notes are on the crystal's structure and ground state.", "r²SCAN can give a metal moments that are too large, or that the real one lacks, and can choose the wrong order."], "caution": "The crystal's structure or ground state is in some doubt; see the notes after the results.", "structure": {"cell": {"a": 5.083, "c": 12.246}, "sites": [["Ta", "6c", 0, 0, 0.3752], ["Mn", "3a", 0, 0, 0], ["Al", "9d", 0.5, 0, 0.5]], "relaxed_in": "r²SCAN", "starting_structure": "a calculated one from the Alexandria database"}, "values": {"plasma_frequency_eV": 2.07, "rms_fermi_velocity_1e5_m_per_s": 2.24, "resistivity_times_mean_free_path_1e-16_ohm_m2": 28.2, "lowest_plasma_frequency_eV": 2.02, "highest_plasma_frequency_eV": 2.17, "resistivity_times_mean_free_path_along_best_axis_1e-16_ohm_m2": 25.7, "resistivity_times_mean_free_path_along_worst_axis_1e-16_ohm_m2": 29.7}, "ground_state": {"method": "r²SCAN", "program": "dft", "energy_above_hull_meV_per_atom": 0, "magnetic_order": "antiferromagnetic"}, "notes_on_the_results": {"notes": ["The plasma frequency is 2.02 eV in the ab plane and 2.17 along c, with a root mean square of 2.07. On their own k-mesh, these sums have 0.50 states per eV and atom at the Fermi level.", "The resistivity times λ is 29.7 × 10⁻¹⁶ Ω m² in the ab plane and 25.7 along c, with a harmonic mean of 28.2.", "The remaining notes are on the crystal's structure and ground state.", "In its magnetic order, a distortion shifts atoms by up to 0.01 Å, which is averaged out in the structure that is given."]}, "run_times": {"this_property": ["r²SCAN single point with band energies, 9 runs (24 atoms, 256 k-points, spin-polarised): from 48 s (bands at 70 k-points) to 2.1 min (bands at 320 k-points) on 16 vCPUs, summing to 13 min.", "BoltzTraP2, band interpolation and Boltzmann transport, 4 runs (24 atoms, 18 bands): from 5 s (70 irreducible k-points) to 10 s (1,175 irreducible k-points) on 4 vCPUs (AMD EPYC), summing to 26 s.", "Together these used 3.5 vCPU-hours."]}}